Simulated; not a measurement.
{"formula": "ZrHg", "space_group": "P4/mmm", "property": "a calculation that gave no result", "of": {"calculation": "a metal's optical spectrum", "settings": {"wavelength": 633, "thickness": 10, "windows": true}}, "method": {"name": "a metal's optical spectrum, for the crystal as relaxed in r²SCAN", "program": "dft"}, "notes": ["The remaining notes are on the crystal's structure and ground state.", "r²SCAN can give a metal moments that are too large, or that the real one lacks, and can choose the wrong order."], "caution": "The crystal's structure or ground state is in some doubt; see the notes after the results.", "structure": {"cell": {"a": 3.18, "c": 4.223}, "sites": [["Zr", "1a", 0, 0, 0], ["Hg", "1d", 0.5, 0.5, 0.5]], "relaxed_in": "r²SCAN", "starting_structure": "a measured one from the Crystallography Open Database"}, "ground_state": {"method": "r²SCAN", "program": "dft", "energy_above_hull_meV_per_atom": 0, "magnetic_order": "antiferromagnetic", "kind_of_order_is_decided_in_this_method": false}, "notes_on_the_results": {"notes": ["The electrons settled in another state when the spectrum was calculated.", "The remaining notes are on the crystal's structure and ground state.", "Learned potentials relaxed some other structures of this formula and put them higher, and DFT didn't calculate them, so one may still be lower.", "The magnetic order is undecided, since the lowest states are too close to rank with confidence.", "In its magnetic order, a distortion strains the crystal by up to 1.3% and shifts atoms by up to 0.02 Å, which is averaged out in the structure that is given."]}, "run_times": {"this_calculation": ["r²SCAN single point with independent-particle optics (8 atoms, 1,280 k-points, 69 empty bands, spin-polarised): 56 min on 16 vCPUs (AMD EPYC)."]}}